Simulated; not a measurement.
{"property": "migration barrier of a dopant or an impurity", "host": "ZrSiO4", "host_structure": "zircon-type", "guest": "In", "defect": "interstitial In", "charge": 1, "unpaired_electrons": 0, "choice_of_charge": "A rough first look in r²SCAN tried the charges +3 and +1. This one was taken as the lowest of those over part of the gap. It needn't be the stable one at a given Fermi level.", "definition": "The highest point of the lowest path that was found on which the guest can travel without end in at least one direction, counted from the defect's lowest form (a form is a relaxed local minimum), at a fixed charge and spin. As for diffusion in equilibrium, the path needn't pass through that form, though a guest that starts there has to get out of it first. The guest may take a host atom's site while that atom stays beside it (within 3.3 Å for the lowest form, unless the path has a lower one, and about 4.7 Å on the way, or 0.3 Å more in the larger cell). It leaves out the energy to form the defect, and any trapping at others.", "method": "Plane-wave PAW DFT in our DFT code, on the host's r²SCAN lattice, with the supercell fixed and all atoms free. Forms were relaxed from many starts and joined by climbing-image elastic bands, in r²SCAN at 420 eV, in 96 sites with one mean-value k-point. The search then went on from its low forms and hops in 324 sites with the Γ point. In all it took 98 relaxations and 66 bands in r²SCAN. r²SCAN's barrier is from single points on the deciding structures, at 520 eV with one mean-value k-point. HSE06's adds to each of those the change from r²SCAN to HSE06 in the 96-site cell, where both relaxed the forms and the bands. HSE06 had no search of its own. The barrier has no spin polarisation. Single points at 420 eV, with the searches' k-points, then tested the lowest form and the highest saddle against r²SCAN's triplet and, if that lay under 2.5 eV above, against a start with opposite spins. Warnings about magnetism can come from those. A charged cell has a uniform background, and no correction, which would nearly cancel in a barrier. There is no zero-point, thermal, spin–orbit or added dispersion term.", "known_errors": "Against measured barriers of interstitials, r²SCAN missed 13 in covalent semiconductors, mostly silicon, by 0.11 eV on average (at worst 0.75 too low); 5 of H, Li and He in TiO₂, SnO₂ and In₂O₃ by 0.42 eV on average (at worst 1.15 too low); and 10 loosely measured ones, most in nitrides, by 0.43 eV on average (at worst 1.15 too low). HSE06 did about as well. None was of a halogen or in HfO₂, ZrO₂ or Al₂O₃, and a measured barrier can include trapping or be along a harder direction. The search can miss a lower form or path. A second one, with other random starts and twice the effort, moved 3 of 97 barriers by over 0.1 eV. VASP, on the same structures, came within 0.02 eV of 18 r²SCAN barriers of closed-shell defects in hosts with a gap, on average, and 0.11 at worst.", "migration_barrier_eV": {"r2SCAN": 0.17, "HSE06": 0.19}, "r2SCAN_barrier_is_for_travel": "along [0 0 1]", "directions": {"about": "These are r²SCAN's as relaxed, and those by extent count from form A. Directions and planes are in the conventional cell, and stand for their equivalents, which together may span more dimensions than one path does. All but the lowest had a lighter search, and so are upper bounds.", "r2SCAN_barriers_by_extent_of_travel_eV": {"along [0 0 1]": 0.18, "in all three dimensions": 1.75}}, "path": {"about": "Structures and energies here are r²SCAN's as relaxed, before the final single points, and energies count from form A. A letter stands for all of a form's copies by symmetry, and a hop may be taken either way. Up to five of the lowest forms are listed, with those on the path. Other atoms than those named may lie well off their sites.", "forms": {"A": {"r2SCAN_energy_eV": 0.0, "is": "In between the sites. Nearest to the guest are 4 O at 2.17 to 2.31 Å, 2 O at 2.59 Å and 2 Si at 2.70 Å."}, "B": {"r2SCAN_energy_eV": 0.16, "is": "In between the sites, with a displaced O atom 2.6 Å from it. Nearest to the guest are 1 O at 2.03 Å and 2 O at 2.28 to 2.43 Å."}, "C": {"r2SCAN_energy_eV": 0.4, "is": "In 0.6 Å from a site of Zr, with a displaced Zr atom 2.6 Å from it. Nearest to the guest are 2 O at 2.02 Å and 2 O at 2.24 to 2.32 Å."}, "D": {"r2SCAN_energy_eV": 0.98, "is": "In between the sites. Nearest to the guest are 5 O at 1.97 to 2.35 Å."}}, "hops": [{"hop": 1, "between": ["A", "A"], "largest_moves": "In by 1.5 Å", "r2SCAN_energies_along_it_eV": [0.0, 0.06, 0.18, 0.05, 0.0], "is_the_highest": true}], "a_sequence_of_hops_that_repeats": [1], "at_the_highest_saddle": "Nearest to the guest are 4 O at 2.16 to 2.35 Å, 1 Si at 2.63 Å, 1 Zr at 2.64 Å and 2 O at 2.70 Å."}, "r2SCAN_as_relaxed_by_sites_in_the_supercell_eV": {"96": 0.16, "324": 0.17, "96, for the larger cell's form and saddle": 0.16}, "structures": {"about": "The cells are the host's r²SCAN ones. The atoms are those within 4.5 Å of the guest, in Å from it, as r²SCAN relaxed them. The saddle needn't lie beside the lowest form.", "space_group": "I4_1/amd (141)", "conventional_cell_ang": [[6.624, 0.0, 0.0], [0.0, 6.624, 0.0], [0.0, 0.0, 5.988]], "supercell_ang": [[-9.935, 9.935, 8.982], [9.935, -9.935, 8.982], [9.935, 9.935, -8.982]], "lowest_form": ["In 0.00 0.00 0.00", "O -0.59 2.06 -0.33", "O -0.59 -2.06 0.32", "O -1.58 0.46 1.61", "O -1.58 -0.46 -1.62", "O 2.20 0.45 1.28", "O 2.20 -0.45 -1.29", "Si -1.80 1.86 0.75", "Si -1.80 -1.86 -0.76", "Zr 1.95 -1.74 0.76", "Zr 1.95 1.73 -0.77", "O 0.53 -1.60 2.59", "O 0.53 1.60 -2.60", "Zr -1.65 -1.76 2.27", "Zr -1.65 1.75 -2.28", "Si 1.85 1.67 2.26", "Si 1.85 -1.67 -2.27", "O -2.95 -1.74 0.34", "O -2.95 1.74 -0.35", "O 1.77 2.87 1.15", "O 1.77 -2.87 -1.16", "O 0.54 1.62 3.24", "O 0.54 -1.62 -3.25", "O -1.75 2.93 1.92", "O -1.74 -2.93 -1.93", "O 3.95 1.69 -0.36", "O 3.95 -1.70 0.35", "O 1.74 -3.78 1.17", "O 1.74 3.78 -1.18", "O 2.99 -1.74 2.70", "O 2.99 1.74 -2.71", "Zr -1.56 1.68 3.76", "Si 1.72 -1.65 3.71", "Zr -1.56 -1.68 -3.77", "Si 1.71 1.65 -3.72", "O -1.58 -0.44 4.11", "O -1.58 0.43 -4.12"], "highest_saddle": ["In 0.00 0.00 0.00", "O -0.53 1.84 1.00", "O -1.84 0.53 -1.00", "O 2.24 0.50 -0.48", "O -0.50 -2.24 0.48", "Si -1.86 1.86 0.00", "Zr 1.87 -1.87 0.00", "O 1.82 -0.48 1.94", "O 0.48 -1.82 -1.94", "O 0.51 1.55 -2.42", "O -1.55 -0.51 2.42", "Si 1.87 1.69 -1.51", "Si -1.70 -1.87 1.51", "Zr 1.89 1.69 1.53", "Zr -1.69 -1.89 -1.53", "O 1.75 2.88 -0.40", "O -2.88 -1.75 0.40", "O -1.75 2.95 -1.14", "O -2.95 1.75 1.14", "O -1.60 -0.51 -3.35", "O 0.51 1.60 3.35", "Zr -1.62 1.63 -3.01", "Zr -1.63 1.62 3.01", "Si 1.71 -1.74 -2.99", "Si 1.74 -1.71 2.99", "O 2.94 -1.79 -1.93", "O 1.79 -2.94 1.93", "O 3.89 -1.71 0.41", "O 1.71 -3.89 -0.41", "O 2.97 1.77 -2.68", "O -1.77 -2.97 2.68", "O 3.90 1.68 1.13", "O -1.68 -3.90 -1.13", "O 1.73 -0.49 -4.03", "O 0.49 -1.73 4.03"]}, "warnings_in_any_run_including_those_set_aside": {"cutoff_below_recommended": "The cutoff of 420 eV is below the recommended 500 eV.", "changed_orbitals": "An atom's p, d or f electrons moved to other orbitals or atoms between two SCF runs.", "neb_end_point": "The first end point is at least 0.493 eV higher than another geometry on the same side of the energy maximum, so the barrier from this end point is underestimated.", "neb_electronic_states": "The barrier may be based on energies from two different electronic states.", "lost_moment": "An atom or the cell lost its initial magnetic moment."}, "run_times": ["a first look at one charge, with several r²SCAN relaxations side by side, in our DFT code (97 atoms): 348 s on 16 vCPUs (AMD EPYC).", "a stretch of the search, which is many r²SCAN relaxations and elastic bands, in our DFT code, 4 runs (97 to 325 atoms): 1,876 to 7,012 s each on 16 vCPUs (AMD EPYC).", "r²SCAN single point, in our DFT code, 2 runs (97 atoms): 16 to 18 s each on 16 vCPUs (AMD EPYC).", "r²SCAN single point, at the higher cutoff and on the finer mesh, in our DFT code, 3 runs (325 atoms): 73 to 109 s each on 16 vCPUs (AMD EPYC).", "relaxations in r²SCAN and then in HSE06, in our DFT code, 2 runs (97 atoms): 86 s each on 16 vCPUs (AMD EPYC).", "elastic bands in r²SCAN and then in HSE06, with their ends' relaxations, in our DFT code (97 atoms): 504 s on 16 vCPUs (AMD EPYC).", "HSE06 single point, in our DFT code (97 atoms): 47 s on 16 vCPUs (AMD EPYC).", "r²SCAN single points that test a closed shell against spin-polarised states, in our DFT code (325 atoms): 373 s on 16 vCPUs (AMD EPYC).", "r²SCAN and HSE06 single points that test a closed shell against spin-polarised states, in our DFT code, 2 runs (97 atoms): 349 to 352 s each on 16 vCPUs (AMD EPYC)."]}